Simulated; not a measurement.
{"material": "PbHfO₃/BaTiO₃ on PbHfO₃(001)", "family": "junctions of perovskite oxides", "design": {"substrate": "PbHfO3", "face": "001", "first": "PbHfO3", "second": "BaTiO3"}, "junction": "PbHfO₃/BaTiO₃ on PbHfO₃(001)", "structure": "perovskite", "substrate": "PbHfO₃", "face": "(001)", "method": {"program": "dft", "version": "0.2.0 for most permittivities and relaxations of superlattices", "settings": "PAW at 520 eV. Each layer is relaxed in r²SCAN as a strained bulk crystal. Its band edges are those of a dielectric-dependent hybrid, which is PBE0 with its share of exact exchange set once to the inverse of the layer's electronic permittivity in r²SCAN. r²SCAN adds the shifts from a finer k-mesh and from spin–orbit coupling. The potentials at the atoms of an r²SCAN superlattice line up the two layers, whose middles are held while the interfaces relax, and the barriers are the mean of its two interfaces'."}, "check_against_measurements": {"summary": "The barrier for holes was compared with five measured junctions (Schafranek et al., 2011; Treske et al., 2015; Baniecki et al., 2017; Kim et al., 2019; Hoffmann et al., 2026), which are too few for a verdict. Two of the five are photoemission values that their authors think 0.3 and 0.4 eV too small, and two more junctions were left out since laboratories disagree. Its mean error was 0.58 eV in a value, more than the measured values' mean size of 0.34 eV, and 0.43 eV in a change between two junctions, which beats predicting no change (0.73 eV) only through one of the five. Two barriers calculated as 1.1 eV were measured as 0.16 and 0.30 eV, and one calculated as −0.54 eV as 0.15 eV. HSE06, which hadn't been chosen beforehand, did better on the same five, with 0.37 eV in a value and 0.16 eV in a change. The barrier for electrons did worse than predicting no change, with a mean error of 1.2 eV on six junctions, whose values were derived from valence offsets and gaps, or from tunnelling fits that their authors call underestimates (Kim et al., 2017 and 2019; Cho et al., 2021). Alloys and the gaps are unchecked.", "properties": {"barrier for holes": {"bar": "missed, with too few cases, an error in a change of 0.43 eV, against a bar of 0.35 and 0.73 for predicting no change, and an error in a value of 0.58 eV, against a bar of 0.17", "least_change_taken_as_resolved": "0.75 eV"}}, "failed": {"barrier for electrons": "an error in a change of 0.83 eV, against a bar of 0.13 and 0.27 for predicting no change"}}, "warnings": "An alloy is one small ordered cell, the interfaces are undoped, and the atoms don't vibrate. Whether a layer could be grown, or would relax its strain, separate or take another structure, is untested. Each bulk layer keeps a centre of inversion, so a ferroelectric is calculated unpolarised. The superlattice's free planes can polarise. In five junctions with a titanate, barring their moves in the plane changed the r²SCAN line-up by up to 0.05 eV. Relaxed in the DFT code's r²SCAN, eleven alloys' lattice constants lay from 0.1% below to 0.8% above the interpolated ones, so an alloy's strains can be out by that much. Two B cations in equal amounts are in rock-salt order, whose gap may be far from a random alloy's. The layers share an AO plane at one interface and a BO₂ plane at the other, and the barriers are the mean of the two. Those planes leave no charge even where the cations' valences differ, so any electron gas is left out.", "definitions": "The barrier for electrons is the second layer's conduction edge less the first's, and that for holes is the first's valence edge less the second's. Of the four methods, the last is the result, and the only one that the check against measurements speaks of. The substrate only sets the lattice in the plane. Strain is positive under tension, against a lattice that in an alloy is interpolated linearly between calculated ones.", "barriers_from_the_first_layer_into_the_second_eV": {"r²SCAN": {"electrons": -1.447, "holes": 0.305}, "HSE06": {"electrons": -1.239, "holes": 0.578}, "dielectric-dependent hybrid": {"electrons": -1.291, "holes": 0.458}, "that hybrid with spin–orbit coupling": {"electrons": -0.925, "holes": 0.448}}, "calculated_alignment": "staggered (type II)", "layers": [{"material": "PbHfO₃", "is_an_ordered_model_of_an_alloy": false, "strains_along_the_cell_vectors_in_the_plane_percent": [0.0, 0.0], "principal_strains_in_the_plane_percent": [0.0, 0.0], "strain_along_the_growth_percent": -0.1, "mean_bonds_A": {"Hf–O": 2.089}, "mean_B_O_B_angles_degrees": {"in the plane": 159.4, "across the plane": 159.1}, "electronic_permittivity_r2scan": 5.77, "share_of_exact_exchange": 0.173, "orbitals_of_the_edges_r2scan": {"valence": {"O 2p": 0.765, "Pb 6s": 0.226}, "conduction": {"O 2s": 0.151, "O 2p": 0.065, "Hf 5s": 0.009, "Hf 6s": 0.007, "Hf 5d": 0.074, "Pb 6p": 0.692}}, "gap_eV": {"r²SCAN": 3.124, "HSE06": 3.696, "dielectric-dependent hybrid": 3.843, "that hybrid with spin–orbit coupling": 3.484}, "structure_before_relaxing_A": {"symbols": ["O", "O", "O", "O", "O", "O", "O", "O", "O", "O", "O", "O", "Hf", "Hf", "Hf", "Hf", "Pb", "Pb", "Pb", "Pb"], "cell": [[5.814, 0.0, 0.0], [0.0, 5.814, 0.0], [0.0, 0.0, 8.222]], "positions": [[1.30815, 1.59885, -0.205556], [4.21515, 1.30815, 0.205556], [1.59885, 4.50585, -0.205556], [4.50585, 4.21515, 0.205556], [0.290692, 0.0, 2.0555], [2.616308, 2.907, 2.0555], [1.30815, 1.59885, 4.316556], [4.21515, 1.30815, 3.905444], [1.59885, 4.50585, 4.316556], [4.50585, 4.21515, 3.905444], [-0.290692, 0.0, 6.1665], [3.197692, 2.907, 6.1665], [0.0, 0.0, 0.0], [2.907, 2.907, 0.0], [0.0, 0.0, 4.111], [2.907, 2.907, 4.111], [2.907, 0.0, 2.0555], [0.0, 2.907, 2.0555], [2.907, 0.0, 6.1665], [0.0, 2.907, 6.1665]]}, "structure_after_relaxing_A": {"symbols": ["O", "O", "O", "O", "O", "O", "O", "O", "O", "O", "O", "O", "Hf", "Hf", "Hf", "Hf", "Pb", "Pb", "Pb", "Pb"], "cell": [[5.814, 0.0, 0.0], [0.0, 5.814, 0.0], [0.0, 0.0, 8.213996]], "positions": [[1.283316, 1.622323, 7.927614], [4.190316, 1.284677, 0.286381], [1.623684, 4.529323, 7.927614], [4.530684, 4.191677, 0.286381], [0.377226, 0.03562, 2.053499], [2.529774, 2.94262, 2.053499], [1.283316, 1.622323, 4.393379], [4.190316, 1.284677, 3.820616], [1.623684, 4.529323, 4.393379], [4.530684, 4.191677, 3.820616], [5.436774, -0.03562, 6.160497], [3.284226, 2.87138, 6.160497], [0.0, -0.0, 0.0], [2.907, 2.907, 0.0], [0.0, -0.0, 4.106998], [2.907, 2.907, 4.106998], [2.946276, -0.061024, 2.053499], [-0.039276, 2.845976, 2.053499], [2.867724, 0.061024, 6.160497], [0.039276, 2.968024, 6.160497]]}}, {"material": "BaTiO₃", "is_an_ordered_model_of_an_alloy": false, "strains_along_the_cell_vectors_in_the_plane_percent": [2.92, 2.92], "principal_strains_in_the_plane_percent": [2.92, 2.92], "strain_along_the_growth_percent": -1.92, "mean_bonds_A": {"Ti–O": 2.023}, "mean_B_O_B_angles_degrees": {"in the plane": 180.0, "across the plane": 180.0}, "electronic_permittivity_r2scan": 6.1, "share_of_exact_exchange": 0.164, "orbitals_of_the_edges_r2scan": {"valence": {"O 2p": 0.997}, "conduction": {"Ti 3d": 1.0}}, "gap_eV": {"r²SCAN": 1.981, "HSE06": 3.035, "dielectric-dependent hybrid": 3.01, "that hybrid with spin–orbit coupling": 3.007}, "structure_before_relaxing_A": {"symbols": ["O", "O", "O", "O", "O", "O", "O", "O", "O", "O", "O", "O", "Ti", "Ti", "Ti", "Ti", "Ba", "Ba", "Ba", "Ba"], "cell": [[5.814, 0.0, 0.0], [0.0, 5.814, 0.0], [0.0, 0.0, 7.851199]], "positions": [[1.30815, 1.59885, -0.196302], [4.21515, 1.30815, 0.196302], [1.59885, 4.50585, -0.196302], [4.50585, 4.21515, 0.196302], [0.290668, 0.0, 1.9628], [2.616332, 2.907, 1.9628], [1.30815, 1.59885, 4.121901], [4.21515, 1.30815, 3.729298], [1.59885, 4.50585, 4.121901], [4.50585, 4.21515, 3.729298], [-0.290668, 0.0, 5.888399], [3.197668, 2.907, 5.888399], [0.0, 0.0, 0.0], [2.907, 2.907, 0.0], [0.0, 0.0, 3.925599], [2.907, 2.907, 3.925599], [2.907, 0.0, 1.9628], [0.0, 2.907, 1.9628], [2.907, 0.0, 5.888399], [0.0, 2.907, 5.888399]]}, "structure_after_relaxing_A": {"symbols": ["O", "O", "O", "O", "O", "O", "O", "O", "O", "O", "O", "O", "Ti", "Ti", "Ti", "Ti", "Ba", "Ba", "Ba", "Ba"], "cell": [[5.814, 0.0, 0.0], [0.0, 5.814, 0.0], [0.0, 0.0, 7.834363]], "positions": [[1.453509, 1.453501, 7.834218], [4.360509, 1.453499, 0.000145], [1.453491, 4.360501, 7.834218], [4.360491, 4.360499, 0.000145], [0.000213, -1.9e-05, 1.958591], [2.906787, 2.906981, 1.958591], [1.453509, 1.453501, 3.917327], [4.360509, 1.453499, 3.917036], [1.453491, 4.360501, 3.917327], [4.360491, 4.360499, 3.917036], [5.813787, 1.9e-05, 5.875773], [2.907213, 2.907019, 5.875773], [0.0, 0.0, -0.0], [2.907, 2.907, -0.0], [0.0, 0.0, 3.917182], [2.907, 2.907, 3.917182], [2.906983, -8e-06, 1.958591], [1.7e-05, 2.906992, 1.958591], [2.907017, 8e-06, 5.875773], [-1.7e-05, 2.907008, 5.875773]]}}], "superlattice": {"thicknesses_A": {"BaTiO₃": 21.5, "PbHfO₃": 26.7}, "atoms_held": [1, 3, 6, 8, 11, 14, 17, 20, 23, 26, 29, 31, 34, 36, 39, 42, 45, 48, 51, 53, 56, 59, 63, 66, 70, 73, 76, 79, 82, 85, 89, 92, 95, 98, 102, 105, 108, 111, 115, 118], "structure_before_relaxing_A": {"symbols": ["O", "O", "O", "O", "O", "O", "O", "O", "O", "O", "O", "O", "O", "O", "O", "O", "O", "O", "O", "O", "O", "O", "O", "O", "O", "O", "O", "O", "O", "O", "O", "O", "O", "Ti", "Ti", "Ti", "Ti", "Ti", "Ti", "Ti", "Ti", "Ti", "Ti", "Ti", "Ba", "Ba", "Ba", "Ba", "Ba", "Ba", "Ba", "Ba", "Ba", "Ba", "Ba", "O", "O", "O", "O", "O", "O", "O", "O", "O", "O", "O", "O", "O", "O", "O", "O", "O", "O", "O", "O", "O", "O", "O", "O", "O", "O", "O", "O", "O", "O", "O", "O", "O", "O", "O", "O", "O", "O", "O", "Hf", "Hf", "Hf", "Hf", "Hf", "Hf", "Hf", "Hf", "Hf", "Hf", "Hf", "Hf", "Hf", "Pb", "Pb", "Pb", "Pb", "Pb", "Pb", "Pb", "Pb", "Pb", "Pb", "Pb", "Pb", "Pb"], "cell": [[5.814, 0.0, 0.0], [0.0, 5.814, 0.0], [0.0, 0.0, 48.239985]], "positions": [[1.453509, 1.453501, 48.23984], [1.453509, 1.453501, 7.834218], [1.453509, 1.453501, 15.668581], [4.360509, 1.453499, 7.834508], [4.360509, 1.453499, 15.668871], [1.453491, 4.360501, 48.23984], [1.453491, 4.360501, 7.834218], [1.453491, 4.360501, 15.668581], [4.360491, 4.360499, 7.834508], [4.360491, 4.360499, 15.668871], [0.000213, 5.813981, 1.958591], [0.000213, 5.813981, 9.792954], [0.000213, 5.813981, 17.627317], [2.906787, 2.906981, 1.958591], [2.906787, 2.906981, 9.792954], [2.906787, 2.906981, 17.627317], [1.453509, 1.453501, 3.917327], [1.453509, 1.453501, 11.75169], [1.453509, 1.453501, 19.586053], [4.360509, 1.453499, 3.917036], [4.360509, 1.453499, 11.751399], [4.360509, 1.453499, 19.585762], [1.453491, 4.360501, 3.917327], [1.453491, 4.360501, 11.75169], [1.453491, 4.360501, 19.586053], [4.360491, 4.360499, 3.917036], [4.360491, 4.360499, 11.751399], [4.360491, 4.360499, 19.585762], [5.813787, 1.9e-05, 5.875773], [5.813787, 1.9e-05, 13.710136], [2.907213, 2.907019, 5.875773], [2.907213, 2.907019, 13.710136], [2.907213, 2.907019, 21.544499], [0.0, 0.0, -0.0], [0.0, 0.0, 7.834363], [0.0, 0.0, 15.668726], [2.907, 2.907, 7.834363], [2.907, 2.907, 15.668726], [0.0, 0.0, 3.917182], [0.0, 0.0, 11.751545], [0.0, 0.0, 19.585908], [2.907, 2.907, 3.917182], [2.907, 2.907, 11.751545], [2.907, 2.907, 19.585908], [2.906983, 5.813992, 1.958591], [2.906983, 5.813992, 9.792954], [2.906983, 5.813992, 17.627317], [1.7e-05, 2.906992, 1.958591], [1.7e-05, 2.906992, 9.792954], [1.7e-05, 2.906992, 17.627317], [2.907017, 8e-06, 5.875773], [2.907017, 8e-06, 13.710136], [5.813983, 2.907008, 5.875773], [5.813983, 2.907008, 13.710136], [5.813983, 2.907008, 21.544499], [1.283316, 1.622323, 23.311615], [1.283316, 1.622323, 31.525611], [1.283316, 1.622323, 39.739607], [4.190316, 1.284677, 23.884378], [4.190316, 1.284677, 32.098374], [4.190316, 1.284677, 40.31237], [4.190316, 1.284677, 0.286381], [1.623684, 4.529323, 23.311615], [1.623684, 4.529323, 31.525611], [1.623684, 4.529323, 39.739607], [4.530684, 4.191677, 23.884378], [4.530684, 4.191677, 32.098374], [4.530684, 4.191677, 40.31237], [4.530684, 4.191677, 0.286381], [0.377226, 0.03562, 25.651496], [0.377226, 0.03562, 33.865492], [0.377226, 0.03562, 42.079488], [2.529774, 2.94262, 25.651496], [2.529774, 2.94262, 33.865492], [2.529774, 2.94262, 42.079488], [1.283316, 1.622323, 27.991376], [1.283316, 1.622323, 36.205372], [1.283316, 1.622323, 44.419368], [4.190316, 1.284677, 27.418613], [4.190316, 1.284677, 35.632609], [4.190316, 1.284677, 43.846605], [1.623684, 4.529323, 27.991376], [1.623684, 4.529323, 36.205372], [1.623684, 4.529323, 44.419368], [4.530684, 4.191677, 27.418613], [4.530684, 4.191677, 35.632609], [4.530684, 4.191677, 43.846605], [5.436774, 5.77838, 21.544498], [5.436774, 5.77838, 29.758494], [5.436774, 5.77838, 37.97249], [5.436774, 5.77838, 46.186486], [3.284226, 2.87138, 29.758494], [3.284226, 2.87138, 37.97249], [3.284226, 2.87138, 46.186486], [0.0, 0.0, 23.597997], [0.0, 0.0, 31.811993], [0.0, 0.0, 40.025989], [2.907, 2.907, 23.597997], [2.907, 2.907, 31.811993], [2.907, 2.907, 40.025989], [2.907, 2.907, 0.0], [0.0, 0.0, 27.704995], [0.0, 0.0, 35.918991], [0.0, 0.0, 44.132987], [2.907, 2.907, 27.704995], [2.907, 2.907, 35.918991], [2.907, 2.907, 44.132987], [2.946276, 5.752976, 25.651496], [2.946276, 5.752976, 33.865492], [2.946276, 5.752976, 42.079488], [5.774724, 2.845976, 25.651496], [5.774724, 2.845976, 33.865492], [5.774724, 2.845976, 42.079488], [2.867724, 0.061024, 21.544498], [2.867724, 0.061024, 29.758494], [2.867724, 0.061024, 37.97249], [2.867724, 0.061024, 46.186486], [0.039276, 2.968024, 29.758494], [0.039276, 2.968024, 37.97249], [0.039276, 2.968024, 46.186486]]}, "structure_after_relaxing_A": {"symbols": ["O", "O", "O", "O", "O", "O", "O", "O", "O", "O", "O", "O", "O", "O", "O", "O", "O", "O", "O", "O", "O", "O", "O", "O", "O", "O", "O", "O", "O", "O", "O", "O", "O", "Ti", "Ti", "Ti", "Ti", "Ti", "Ti", "Ti", "Ti", "Ti", "Ti", "Ti", "Ba", "Ba", "Ba", "Ba", "Ba", "Ba", "Ba", "Ba", "Ba", "Ba", "Ba", "O", "O", "O", "O", "O", "O", "O", "O", "O", "O", "O", "O", "O", "O", "O", "O", "O", "O", "O", "O", "O", "O", "O", "O", "O", "O", "O", "O", "O", "O", "O", "O", "O", "O", "O", "O", "O", "O", "O", "Hf", "Hf", "Hf", "Hf", "Hf", "Hf", "Hf", "Hf", "Hf", "Hf", "Hf", "Hf", "Hf", "Pb", "Pb", "Pb", "Pb", "Pb", "Pb", "Pb", "Pb", "Pb", "Pb", "Pb", "Pb", "Pb"], "cell": [[5.814, 0.0, 0.0], [0.0, 5.814, 0.0], [0.0, 0.0, 48.239985]], "positions": [[1.445191, 1.407258, 48.148156], [1.453509, 1.453501, 7.834218], [1.378251, 1.395432, 15.675218], [4.360509, 1.453499, 7.834508], [4.287619, 1.50905, 15.683738], [1.50233, 4.400021, 48.137173], [1.453491, 4.360501, 7.834218], [1.379909, 4.413905, 15.670332], [4.360491, 4.360499, 7.834508], [4.289061, 4.305433, 15.679971], [0.067654, 5.806119, 1.952453], [0.000213, 5.813981, 9.792954], [-0.048023, 5.802741, 17.636925], [2.95054, 2.89966, 2.006622], [2.906787, 2.906981, 9.792954], [2.826986, 2.911251, 17.623436], [1.52683, 1.499446, 3.93427], [1.453509, 1.453501, 11.75169], [1.382186, 1.392576, 19.600433], [4.439266, 1.393776, 3.917295], [4.360509, 1.453499, 11.751399], [4.285187, 1.50189, 19.552733], [1.525448, 4.29864, 3.934484], [1.453491, 4.360501, 11.75169], [1.383042, 4.399873, 19.616819], [4.438404, 4.417191, 3.918919], [4.360491, 4.360499, 11.751399], [4.280773, 4.306855, 19.573627], [5.84331, -0.001284, 5.890028], [5.813787, 1.9e-05, 13.710136], [2.947621, 2.903761, 5.895653], [2.907213, 2.907019, 13.710136], [2.941243, 2.797047, 21.516821], [-0.120577, 0.033602, -0.025909], [0.0, 0.0, 7.834363], [0.175733, -0.003047, 15.676246], [2.907, 2.907, 7.834363], [3.080336, 2.908687, 15.680188], [-0.173614, -0.001092, 3.914799], [0.0, 0.0, 11.751545], [0.194643, 0.000283, 19.584626], [2.727706, 2.899079, 3.934707], [2.907, 2.907, 11.751545], [3.07948, 2.927551, 19.586298], [2.835628, 5.798511, 1.965454], [2.906983, 5.813992, 9.792954], [2.987426, 5.818213, 17.630994], [-0.043068, 2.912388, 1.969413], [1.7e-05, 2.906992, 9.792954], [0.075842, 2.904101, 17.623259], [2.872154, -0.003118, 5.90725], [2.907017, 8e-06, 13.710136], [5.774868, 2.905948, 5.90744], [5.813983, 2.907008, 13.710136], [5.878843, 2.94075, 21.52959], [1.277407, 1.62274, 23.575225], [1.283316, 1.622323, 31.525611], [1.28834, 1.622627, 39.783206], [4.179393, 1.255616, 23.68548], [4.190316, 1.284677, 32.098374], [4.193362, 1.287237, 40.277961], [4.427532, 1.387734, 0.019688], [1.640438, 4.534828, 23.393194], [1.623684, 4.529323, 31.525611], [1.649479, 4.553396, 39.745054], [4.558728, 4.157553, 23.745488], [4.530684, 4.191677, 32.098374], [4.570442, 4.161117, 40.253001], [4.476971, 4.361538, 0.009177], [0.319129, -0.187253, 25.663426], [0.377226, 0.03562, 33.865492], [0.333168, -0.13142, 42.080738], [2.628524, 3.10051, 25.666308], [2.529774, 2.94262, 33.865492], [2.632297, 3.083938, 42.066589], [1.282707, 1.629083, 27.9199], [1.283316, 1.622323, 36.205372], [1.306874, 1.595275, 44.302737], [4.177312, 1.270369, 27.459343], [4.190316, 1.284677, 35.632609], [4.19814, 1.285085, 43.904413], [1.649942, 4.552201, 27.986372], [1.623684, 4.529323, 36.205372], [1.685338, 4.57191, 44.290882], [4.573067, 4.157455, 27.498453], [4.530684, 4.191677, 35.632609], [4.611111, 4.128164, 43.991955], [5.598191, 5.82649, 21.507024], [5.464494, 5.722479, 29.761351], [5.436774, 5.77838, 37.97249], [5.826826, 5.688416, 46.230518], [3.284493, 2.929913, 29.766675], [3.284226, 2.87138, 37.97249], [3.189949, 2.962015, 46.158619], [0.042615, 0.009655, 23.608943], [0.0, 0.0, 31.811993], [-0.029443, 0.02396, 40.012183], [2.896698, 2.902071, 23.611865], [2.907, 2.907, 31.811993], [2.915313, 2.895579, 40.006204], [2.856745, 2.886268, -0.072092], [-0.027614, 0.033867, 27.721966], [0.0, 0.0, 35.918991], [-0.042186, 0.044142, 44.122111], [2.922065, 2.892057, 27.726618], [2.907, 2.907, 35.918991], [2.868173, 2.871275, 44.112167], [2.838851, 5.661063, 25.612514], [2.946276, 5.752976, 33.865492], [2.788227, 5.641753, 42.109407], [5.80332, 3.037636, 25.655596], [5.774724, 2.845976, 33.865492], [5.731462, 3.005509, 42.079715], [3.131844, 0.152739, 21.479129], [2.840749, 0.005106, 29.753315], [2.867724, 0.061024, 37.97249], [2.534618, -0.043478, 46.240609], [0.010795, 3.039671, 29.744522], [0.039276, 2.968024, 37.97249], [-0.186424, 3.156055, 46.205215]]}}, "run_times": ["r²SCAN relaxation of a strained layer in the DFT code, 4 runs (20 atoms): 25 to 100 s each on 16 vCPUs (AMD EPYC, Intel Xeon).", "r²SCAN bands and permittivity of a strained layer in the DFT code, 2 runs (20 atoms): 54 to 128 s each on 16 vCPUs (AMD EPYC, Intel Xeon).", "r²SCAN, HSE06, dielectric-dependent hybrid and spin–orbit levels of a strained layer in the DFT code, 2 runs (20 atoms): 113 to 195 s each on 16 vCPUs (AMD EPYC).", "r²SCAN relaxation of the superlattice (120 atoms): 398 s on 16 vCPUs (AMD EPYC)."]}